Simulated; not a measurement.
{"formula": "Ba2InGa2As4", "space_group": "C2/m", "property": "relaxed structure and formation energy", "method": {"name": "r²SCAN+rVV10", "program": "dft"}, "notes": ["A learned potential took the relaxation's first steps, and DFT finished it. No distortion of lower symmetry was looked for, except any that an order of spins or orbitals brings, so the crystal may be unstable against one.", "The hull is built from a list of measured and predicted phases of these elements, in the same method. Most of those were relaxed by a learned potential and then loosely by DFT, which in a few left the potential's cell as it was.", "The states at the Fermi level are averaged over about 0.1 eV.", "A label such as As1 counts that element's sites, in the structure's order.", "The formation energy is relative to bcc Ba, fcc In, α-Ga and grey As.", "Our list of phases has no other structure of this formula, so none was compared."], "structure": {"cell": {"a": 16.157, "b": 4.171, "c": 7.521, "beta": 111.2}, "sites": [["Ba", "4i", 0.1278, 0, 0.5448], ["In", "2a", 0, 0, 0], ["Ga", "4i", 0.3294, 0, 0.018], ["As", "4i", 0.2097, 0, 0.1835], ["As", "4i", 0.482, 0, 0.2432]], "relaxed_in": "r²SCAN+rVV10", "before_relaxation": {"source": "a calculated one from the Alexandria database", "space_group": "C2/m", "cell": {"a": 16.542, "b": 4.208, "c": 7.627, "beta": 111.11}, "sites": [["Ba", "4i", 0.1276, 0, 0.5412], ["In", "2a", 0, 0, 0], ["Ga", "4i", 0.3295, 0, 0.0191], ["As", "4i", 0.2113, 0, 0.1859], ["As", "4i", 0.4804, 0, 0.2466]]}}, "values": {"formation_energy_eV_per_atom": -0.758, "energy_above_hull_meV_per_atom": 107, "cohesive_energy_eV_per_atom": 3.58, "band_gap_eV": 0.0, "states_at_fermi_level_per_eV_per_atom": 0.25, "unenhanced_sommerfeld_coefficient_mJ_per_K2_per_mol_of_atoms": 0.59, "density_g_per_cm3": 5.82, "volume_Å3_per_atom": 26.25, "magnetic_order": "none", "dimensions_of_bonding": 3, "is_polar": false, "nearest_neighbours_Å": {"Ga–As": 2.44, "In–As": 2.86, "Ba–As": 3.34}, "neighbours": {"Ba": "7 As at 3.34 to 3.48 Å", "In": "6 As (4 at 2.86 and 2 at 3.16 Å)", "Ga": "4 As (1 at 2.44, 2 at 2.52 and 1 at 2.65 Å) [GaAs₄ tetrahedron, angles 102 to 114°]", "As1": "3 Ga (2 at 2.52 and 1 at 2.65 Å), 1 In at 3.16 Å and 3 Ba (2 at 3.40 and 1 at 3.42 Å)", "As2": "1 Ga at 2.44 Å, 2 In at 2.86 Å and 4 Ba (2 at 3.34 and 2 at 3.48 Å)"}, "shortest_distances_of_other_pairs_Å": {"Ga–Ga": 3.24, "In–Ga": 3.5, "Ba–Ga": 3.74, "Ba–In": 3.86, "Ba–Ba": 3.94}, "lowest_mixture_of_other_formulas": [{"formula": "Ba7Ga4As9", "space_group": "Pmmn", "share_of_atoms": 0.444, "formation_energy_eV_per_atom": -1.121, "structure_is_from": "the Materials Project"}, {"formula": "BaIn2As2", "space_group": "P2_1/m", "share_of_atoms": 0.278, "formation_energy_eV_per_atom": -0.805, "structure_is_by_analogy": true}, {"formula": "GaAs", "space_group": "F-43m", "share_of_atoms": 0.222, "formation_energy_eV_per_atom": -0.441, "structure_is_from": "the Materials Project"}, {"formula": "BaGa2As2", "space_group": "P2_1/c", "share_of_atoms": 0.056, "formation_energy_eV_per_atom": -0.814, "structure_is_from": "the Materials Project"}], "energy_above_that_mixture_meV_per_atom": 107}, "notes_on_the_results": {"notes": ["Through its 7 As, Ba shares faces with 3 Ba and 1 In, edges with 4 Ba, 1 In and 3 Ga, and corners with 6 In and 7 Ga. Through its 6 As, In shares faces with 2 Ba, edges with 2 Ba, 2 In and 4 Ga, and corners with 12 Ba and 2 Ga. Through its 4 As, Ga shares edges with 3 Ba, 2 In and 2 Ga, and corners with 7 Ba, 1 In and 2 Ga (Ga–As–Ga 112°).", "No moments survive from a start with parallel spins."], "on_the_method": {"known_error": "On compounds with a large volume per atom in our tests, it missed measured formation enthalpies by 0.06 eV per atom and volumes by 1.7% on average. Its competing phases and elements may have used any of our builds. Put on one zero, their energies agreed within 0.13 meV per atom in nine of ten, but about one magnetic run in fifty ended in another state."}}, "run_times": {"relaxation_and_ground_state": ["The learned potential PET-MAD, first guess at the structure, which DFT may not use (9 atoms): 11 s on 4 vCPUs (AMD EPYC).", "r²SCAN+rVV10 single point, 2 runs (9 atoms): 19 s (48 k-points, spin-polarised) and 23 s (160 k-points, light settings) on 4 vCPUs (Intel Xeon).", "r²SCAN+rVV10 single point, 2 runs (9 atoms): 10 s (160 k-points, spin-polarised, light settings) and 28 s (432 k-points) on 16 vCPUs (Intel Xeon).", "r²SCAN+rVV10 relaxation, 2 runs (9 atoms): 26 s (160 k-points, 8 steps) and 45 s (432 k-points, 5 steps) on 16 vCPUs (Intel Xeon).", "r²SCAN+rVV10 single point with band energies (9 atoms, 200 k-points, bands at 282 k-points): 41 s on 16 vCPUs (Intel Xeon).", "Together these used 44 vCPU-minutes."]}}